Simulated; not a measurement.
{"formula": "HfGa2Al", "space_group": "P4/mmm", "property": "relaxed structure and formation energy", "method": {"name": "r²SCAN", "program": "dft", "known_error": "On alloys and other crystals with few anions or none in our tests, it missed measured formation enthalpies by 0.05 eV per atom and volumes by 1.5% on average. Its competing phases and elements may have used any of our builds. Put on one zero, their energies agreed within 0.13 meV per atom in nine of ten, but about one magnetic run in fifty ended in another state."}, "notes": ["A learned potential took the relaxation's first steps, and DFT finished it. No distortion of lower symmetry was looked for, except any that an order of spins or orbitals brings, so the crystal may be unstable against one.", "The values with spin–orbit coupling rest on a further run, with no atom moved. All the others leave it out.", "The hull is built from a list of measured and predicted phases of these elements, in the same method. Most of those were relaxed by a learned potential and then loosely by DFT, which in a few left the potential's cell as it was.", "In our tests the cohesive energies of 22 transition metals missed by 0.4 eV per atom on average, and a compound carries its elements' errors in proportion.", "The states at the Fermi level are averaged over about 0.1 eV.", "The formation energy is relative to hcp Hf, α-Ga and fcc Al."], "structure": {"cell": {"a": 4.096, "c": 3.985}, "sites": [["Hf", "1a", 0, 0, 0], ["Ga", "2e", 0, 0.5, 0.5], ["Al", "1c", 0.5, 0.5, 0]], "relaxed_in": "r²SCAN", "before_relaxation": {"source": "a calculated one from the Alexandria database", "space_group": "P4/mmm", "cell": {"a": 4.119, "c": 4.045}, "sites": [["Hf", "1a", 0, 0, 0], ["Ga", "2e", 0, 0.5, 0.5], ["Al", "1c", 0.5, 0.5, 0]]}}, "values": {"formation_energy_eV_per_atom": -0.378, "energy_above_hull_meV_per_atom": 67, "cohesive_energy_eV_per_atom": 4.29, "band_gap_eV": 0.0, "states_at_fermi_level_per_eV_per_atom": 0.38, "unenhanced_sommerfeld_coefficient_mJ_per_K2_per_mol_of_atoms": 0.89, "density_g_per_cm3": 8.57, "volume_Å3_per_atom": 16.71, "magnetic_order": "none", "formation_energy_with_spin_orbit_eV_per_atom": -0.377, "band_gap_with_spin_orbit_eV": 0.0, "states_at_fermi_level_with_spin_orbit_per_eV_per_atom": 0.38, "dimensions_of_bonding": 3, "is_polar": false, "nearest_neighbours_Å": {"Ga–Al": 2.86, "Hf–Ga": 2.86}, "neighbours": {"Hf": "8 Ga at 2.86 Å and 4 Al at 2.90 Å [cuboctahedron]", "Ga": "4 Hf at 2.86 Å, 4 Al at 2.86 Å and 4 Ga at 2.90 Å [cuboctahedron]", "Al": "8 Ga at 2.86 Å and 4 Hf at 2.90 Å [cuboctahedron]"}, "shortest_distances_of_other_pairs_Å": {"Hf–Hf": 3.98, "Al–Al": 3.98}, "lowest_mixture_of_other_formulas": [{"formula": "HfGa3", "space_group": "I4/mmm", "share_of_atoms": 0.5, "formation_energy_eV_per_atom": -0.412, "structure_is_from": "the Materials Project"}, {"formula": "HfGaAl2", "space_group": "I4/mmm", "share_of_atoms": 0.5, "formation_energy_eV_per_atom": -0.451, "structure_is_from": "Alexandria"}], "energy_above_that_mixture_meV_per_atom": 54}, "notes_on_the_results": {"notes": ["The crystal lies 67 meV per atom above another structure of this formula, one built by analogy with a form of ZrGa₂Al, in space group I-4m2. That structure has a formation energy of −0.445 eV per atom and 16.8 Å³ per atom, and is listed with 4 atoms in its primitive cell. On its own mesh of k-points, that structure's gap is zero in r²SCAN.", "No lower state came from starting with parallel or opposed spins."]}, "run_times": {"relaxation_and_ground_state": ["The learned potential PET-MAD, first guess at the structure, which DFT may not use (4 atoms): 12 s on 4 vCPUs (AMD EPYC).", "r²SCAN single point, 8 runs: from 6 s (4 atoms, 128 k-points, spin-polarised) to 15 s (8 atoms, 216 k-points, spin-polarised, light settings) on 4 vCPUs (Intel Xeon), summing to 71 s.", "r²SCAN relaxation (4 atoms, 588 k-points, 6 steps): 9 s on 4 vCPUs (Intel Xeon).", "r²SCAN relaxation (4 atoms, 3,168 k-points, 4 steps): 14 s on 16 vCPUs (Intel Xeon).", "r²SCAN single point with band energies (4 atoms, 640 k-points, bands at 298 k-points): 8 s on 4 vCPUs (Intel Xeon).", "r²SCAN single point with density of states (4 atoms, 2,000 k-points): 13 s on 4 vCPUs (Intel Xeon).", "r²SCAN+SOC single point with density of states (4 atoms, 2,000 k-points): 34 s on 16 vCPUs (Intel Xeon).", "Together these used 20 vCPU-minutes."]}}